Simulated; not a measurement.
{"formula": "CN", "space_group": "Pnnm", "property": "lattice thermal conductivity", "of": {"temperature_K": 600}, "method": {"name": "the phonons' Boltzmann equation with three-phonon, four-phonon and isotope scattering, and wave-like tunnelling between branches, on forces from r²SCAN", "program": "The DFT code, phono3py 4.13 and FourPhonon 1.3, with our own scripts for the force constants", "known_error": "In our test of r²SCAN near 300 K on 44 crystals that are bonded in three dimensions, it lay typically 13% above single crystals' measured values and 50% above polycrystals', and one in ten was off by a factor of 2."}, "notes": ["The conductivity is a mean over directions, for the perfect lattice as it is at 0 K, whether or not that survives to this temperature.", "The force constants were fitted to the forces in 140 randomly displaced supercells, with Born charges found by perturbation theory with r²SCAN.", "The strongest bonds set the cubic forces' share, which says little of a loosely held atom.", "The carriers' medians are weighted by the heat that each mode carries, and that of the free path needn't be the product of the other two. These medians follow whichever modes still carry the heat, so more scattering can raise them.", "The carriers' speed along a direction is only its part that way, and the figures that name no direction are of the mean.", "Branches are counted from the lowest at each wavevector.", "The phonons' mesh has 1,309 wavevectors, and a listed mode's share of the heat is that of all its equivalent wavevectors together. The modes nearest Γ also stand for the longer waves that the mesh misses, so their shares, and those of the lowest frequencies, depend on the mesh.", "The grains' walls are taken to scatter every phonon. The values by axis within one grain include tunnelling.", "Wavevectors q are in the reciprocal axes of the conventional cell.", "The remaining notes are on the crystal's structure and ground state.", "The gap in r²SCAN is typically 20 to 30% too narrow, by our tests."], "structure": {"cell": {"a": 3.933, "b": 5.293, "c": 2.363}, "sites": [["C", "4g", 0.0493, 0.1458, 0], ["N", "4g", 0.2572, 0.6917, 0]], "relaxed_in": "r²SCAN", "starting_structure": "a calculated one from the Materials Cloud three-dimensional crystals database, as copied in the data set Massive Atomic Diversity"}, "values": {"conductivity_W_per_m_K": 160, "conductivity_by_axis_W_per_m_K": {"a": 120, "b": 99, "c": 270}, "isotopically_pure_conductivity_W_per_m_K": 160, "conductivity_in_100_nm_grains_W_per_m_K": 95, "conductivity_by_axis_within_one_100_nm_grain_W_per_m_K": {"a": 68, "b": 54, "c": 160}, "frequency_below_which_heat_is_carried_in_100_nm_grains_cm-1": {"50%": 480, "90%": 891}, "percent_of_heat_by_the_lowest_three_branches_in_100_nm_grains": 41, "lattice_thermal_diffusivity_mm2_per_s": 35, "isochoric_heat_capacity_MJ_per_m3_K": 4.62, "heat_carriers": {"median_free_path_nm": 54, "median_speed_km_per_s": 8.7, "median_lifetime_ps": 5.6, "percent_of_heat_capacity_that_carries_half_the_heat": 3.5}, "heat_carriers_along_the_best_direction": {"median_speed_km_per_s": 7.7, "median_lifetime_ps": 5.1, "percent_of_heat_capacity_that_carries_half_the_heat": 2.9}, "heat_carriers_along_the_worst_direction": {"median_speed_km_per_s": 6.0, "median_lifetime_ps": 7.9, "percent_of_heat_capacity_that_carries_half_the_heat": 0.98}, "frequency_below_which_heat_is_carried_cm-1": {"50%": 362, "90%": 790}, "percent_of_heat_by_frequency_cm-1": {"0 to 100": 7, "100 to 200": 19, "200 to 300": 15, "300 to 400": 14, "400 to 500": 11, "500 to 600": 9, "600 to 700": 9, "700 to 800": 6, "800 to 900": 3, "900 to 1000": 2, "over 1000": 5}, "percent_of_heat_by_branch": {"1": 22, "2": 18, "3": 15, "4": 6, "5": 7, "6": 8, "7 to 24": 24}, "modes_that_carry_the_most_heat": [{"branch": 1, "at": "q = (0, 0, 1/17)", "equivalent_wavevectors": 2, "frequency_cm-1": 76, "speed_km_per_s": 9.2, "lifetime_ps": 150, "percent_of_heat": 1.9}, {"branch": 1, "at": "q = (0, 1/7, 0)", "equivalent_wavevectors": 2, "frequency_cm-1": 82, "speed_km_per_s": 9.0, "lifetime_ps": 130, "percent_of_heat": 1.9}, {"branch": 3, "at": "q = (0, 1/7, 1/17)", "equivalent_wavevectors": 4, "frequency_cm-1": 185, "speed_km_per_s": 16, "lifetime_ps": 26, "percent_of_heat": 1.9}, {"branch": 3, "at": "q = (1/11, 1/7, 1/17)", "equivalent_wavevectors": 8, "frequency_cm-1": 227, "speed_km_per_s": 16, "lifetime_ps": 12, "percent_of_heat": 1.4}, {"branch": 3, "at": "q = (1/11, 0, 1/17)", "equivalent_wavevectors": 4, "frequency_cm-1": 197, "speed_km_per_s": 17, "lifetime_ps": 17, "percent_of_heat": 1.3}, {"branch": 2, "at": "q = (1/11, 1/7, 0)", "equivalent_wavevectors": 4, "frequency_cm-1": 120, "speed_km_per_s": 10, "lifetime_ps": 44, "percent_of_heat": 1.2}, {"branch": 1, "at": "q = (1/11, 1/7, 1/17)", "equivalent_wavevectors": 8, "frequency_cm-1": 121, "speed_km_per_s": 8.8, "lifetime_ps": 32, "percent_of_heat": 1.2}, {"branch": 3, "at": "q = (0, 0, 1/17)", "equivalent_wavevectors": 2, "frequency_cm-1": 156, "speed_km_per_s": 18, "lifetime_ps": 23, "percent_of_heat": 1.2}], "heat_capacity_weighted_anharmonic_linewidth_percent_of_frequency": 0.35, "cubic_forces_at_classical_thermal_displacements_percent_of_harmonic": 11, "four_phonon_percent_of_heat_carrying_phonons_scattering": 3, "tunnelling_percent_of_conductivity": 0}, "ground_state": {"method": "r²SCAN", "program": "dft", "energy_above_hull_meV_per_atom": 405, "magnetic_order": "none"}, "notes_on_the_results": {"notes": ["The conductivity would be 4% higher without four-phonon scattering, and 6% lower in the relaxation-time approximation.", "Our own correction for the longest sound waves, which phono3py's mesh samples poorly, gives 8% of the conductivity.", "By the fitted force constants, the lowest optical mode at Γ is 298 cm⁻¹, with 79% of its kinetic energy on N and 21% on C; and the lowest mode of the waves that double the cell, at q = (0, 1/2, 0), is 253 cm⁻¹, moving the atoms mostly along a, with 70% of its kinetic energy on N and 30% on C. A mode can be low because its atoms are heavy, so these shares needn't show which atom is held most loosely.", "A separate calculation of its harmonic spectrum, by frozen waves, found no imaginary mode at its own wavevectors."]}, "run_times": {"this_property": ["Drawing of randomly displaced supercells: 2 s on 4 vCPUs (AMD EPYC).", "r²SCAN single point, 144 runs: from 4 s (32 atoms, 2×2×2 k-mesh) to 14 s (40 atoms, 3×3×3 k-mesh) on 4 vCPUs (AMD EPYC), summing to 17 min.", "r²SCAN DFPT permittivity and Born charges with their ground state (8 atoms, 168 k-points, further k-points of its own for the field's response): 9 s on 4 vCPUs (AMD EPYC).", "phono3py and FourPhonon, phonon Boltzmann transport with three-phonon scattering and randomly sampled four-phonon processes, after a fit of force constants to given forces (8 atoms, 1,309 three-phonon q-points): 4.3 min on 16 vCPUs (AMD EPYC).", "Together these used 2.3 vCPU-hours."]}}